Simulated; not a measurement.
{"formula": "Ru3IrO8", "space_group": "Immm", "property": "dilute substitutional solute", "of": {"solute": "N", "on_the_site_of": "O"}, "method": {"name": "r²SCAN supercell, relaxed in a fixed cell and corrected for its strain", "program": "dft", "known_error": "In pure non-magnetic metals, plain r²SCAN missed 22 measured heats of solution by 0.13 eV on average and up to 0.5, 32 changes of volume by 0.6 Å³ and up to 3.8, with transition metals' the worst, and 18 bindings with a vacancy by 0.07 eV and up to 0.2, and all three heats at saturation were 0.3 to 0.7 eV too high; no compound was checked; no magnet was checked in this functional."}, "notes": ["No site between the atoms was calculated. Each relaxation kept its starting symmetry, so a lower form with less would have been missed. Zero-point motion and the entropy of vibrations are left out.", "An element's sites are numbered in the order in which the structure lists them.", "The values leave out spin–orbit coupling.", "The remaining notes are on the crystal's structure and ground state.", "Without a U, r²SCAN can turn an insulating oxide or halide with moments into a metal.", "The magnetic orders were compared without spin–orbit coupling, which is strong on Ru, and can change which is lowest.", "r²SCAN can give a metal moments that are too large, or that the real one lacks, and can choose the wrong order."], "values": {"replaces": "O", "site": ["O", "4j", 0.5, 0, 0.3061], "heat_of_solution_from_its_element_eV": 0.97, "chemical_potential_of_the_replaced_atom_for_that_heat_from_its_element_eV": -1.46, "heat_of_solution_at_saturation_eV": 0.97, "change_of_volume_Å3_per_solute_atom": 0.2}, "structure": {"cell": {"a": 6.259, "b": 6.347, "c": 6.341}, "sites": [["Ru", "2a", 0, 0, 0], ["Ru", "4f", 0.2507, 0.5, 0], ["Ir", "2b", 0, 0.5, 0.5], ["O", "4i", 0, 0, 0.3058], ["O", "4j", 0.5, 0, 0.3061], ["O", "8n", 0.2496, 0.1941, 0]], "relaxed_in": "r²SCAN", "starting_structure": "an ordered model of a disordered alloy, made by putting other elements into a structure from the Materials Project or the Crystallography Open Database and relaxing it with the learned potential PET-OMat"}, "ground_state": {"method": "r²SCAN", "program": "dft", "energy_above_hull_meV_per_atom": 0, "magnetic_order": "ferrimagnetic"}, "notes_on_the_results": {"notes": ["One atom of N took the place of one of O in a ferrimagnetic supercell of 96 atoms that repeats every 10.9 Å, and the atoms were relaxed in the fixed cell. Each of three unlike sites was calculated.", "Its heat of solution on O2 is 0.97 eV, counted from N₂ molecules. That is for the growth of the host that favours the solute most, with a chemical potential, counted from the element at 0 K, of −1.46 eV for O, in equilibrium with elemental Ir and solid RuO₂ from the Materials Project. It would be 1.05 eV on O3 and 1.17 eV on O1. None of the compounds of N that were calculated would form first in that growth, so the heat at saturation is the same. The higher that is, the less dissolves there. The other elements' sites weren't calculated, and may be cheaper.", "Relaxing moves the nearest atoms: 1 Ir by 0.04 Å inwards; 2 Ru by 0.09 Å inwards on average. By the cell's stress and the host's bulk modulus, each atom of N would hardly change the crystal's volume, by 0.2 Å³. The N has next to no moment. It changes the crystal's net moment by +0.85 μB."]}, "run_times": {"this_property": ["Choice of a supercell: 4 s on 16 vCPUs (AMD EPYC).", "r²SCAN single point (12 atoms, 1,536 k-points, spin-polarised): 89 s on 4 vCPUs (Intel Xeon 6975P-C).", "r²SCAN single point, 2 runs (12 atoms, 1,536 k-points, spin-polarised): 26 to 27 s each on 16 vCPUs (AMD EPYC).", "r²SCAN single point, 3 runs (96 atoms, 192 k-points, spin-polarised): 6.4 to 9.2 min each on 32 vCPUs (AMD EPYC), summing to 23 min.", "r²SCAN relaxation in a fixed cell, 6 runs (96 atoms, 3×3×3 k-mesh, spin-polarised): from 3.6 min (5 steps) to 7.2 min (10 steps) on 16 vCPUs (AMD EPYC), summing to 31 min.", "Together these used 21 vCPU-hours.", "Its runs, timed or not, include those on the perfect crystal, but not any shared ones behind its elements' energies and its competing phases."]}}